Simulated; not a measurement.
{"formula": "Y4AsPS2", "space_group": "P2/m", "property": "orbital make-up of the electronic states", "method": {"name": "r²SCAN, with Löwdin's projections of the states", "program": "our DFT code", "known_error": "In our tests on 61 crystals, our DFT code and VASP agreed within 0.05 eV on a centre and 1 point on a share nine times in ten, but another choice of orbitals often changes a share by 10 to 60% of itself, and typically moves a centre by 0.1 eV, or by 0.3 for an early metal's d and 0.7 for a metal's p."}, "notes": ["Our DFT code projects the states on free atoms' orbitals, made orthogonal by Löwdin's method, and our own script averages over energy, so counts and shares are approximate.", "A shell's centre is the mean energy of the middle 80% of its filled states, over all its element's atoms, and its marks are the means around their 10% and 90% points. Its count includes its share of the bonds, so a formally empty shell has one too.", "Energies are from the Fermi level, and states are counted down to −17 eV. A shell may have gaps between its marks, so its centre is a mean and needn't be a level. Weight in a distant band can pull a mark far out, and the centre too.", "Densities of states are of both spins, and are converged to about 5%, except beside narrow peaks and in dips. Those at the Fermi level are averaged over about 0.1 eV, so beside a steep edge they take in its tail.", "The rest of the states lies in shells that aren't named, such as most elements' outer s, or in no orbital, as between the atoms. Most metals' empty p shells aren't projected on, so their neighbours' counts and shares take in part of that weight.", "The d shell of Y is wide enough to take in part of the neighbours' states, so its weight in the filled states and at the Fermi level can be too high."], "values": {"filled_shells": {"Y 4d": {"electrons_per_atom": 2.0, "centre_eV": null, "lower_mark_eV": null, "upper_mark_eV": -0.5}, "As 4s": {"electrons_per_atom": 1.5, "centre_eV": -11.48, "lower_mark_eV": -11.7, "upper_mark_eV": -10.9}, "As 4p": {"electrons_per_atom": 3.9, "centre_eV": -3.28, "lower_mark_eV": -4.6, "upper_mark_eV": -2.5}, "P 3p": {"electrons_per_atom": 4.0, "centre_eV": -3.41, "lower_mark_eV": -4.6, "upper_mark_eV": -2.6}, "S 3p": {"electrons_per_atom": 4.7, "centre_eV": -5.24, "lower_mark_eV": -6.1, "upper_mark_eV": -3.9}}, "states_at_the_fermi_level_per_eV_per_atom": 0.32, "mean_states_per_eV_per_atom_in_ranges_from_the_fermi_level": {"−1.5 to 0 eV": 0.17, "−0.3 to 0 eV": 0.3, "0 to 0.3 eV": 0.31, "0 to 1.5 eV": 0.48}, "shares_at_the_fermi_level_percent": {"Y 4d": 82, "S 3p": 5, "As 4p": 3, "P 3p": 3, "the rest": 6}, "states_at_the_fermi_level_per_eV_per_atom_of_its_element": {"Y 4d": 0.53, "As 4s": 0.003, "As 4p": 0.086, "P 3p": 0.07, "S 3p": 0.07}}, "structure": {"cell": {"a": 6.894, "b": 3.996, "c": 6.933, "beta": 109.5}, "sites": [["Y", "2m", 0.2439, 0, 0.7432], ["Y", "2n", 0.2473, 0.5, 0.254], ["As", "1a", 0, 0, 0], ["P", "1f", 0, 0.5, 0.5], ["S", "1e", 0.5, 0.5, 0], ["S", "1g", 0.5, 0, 0.5]], "relaxed_in": "r²SCAN", "starting_structure": "a calculated one from the Alexandria database"}, "ground_state": {"method": "r²SCAN", "program": "our DFT code", "energy_above_hull_meV_per_atom": 7, "magnetic_order": "none"}, "notes_on_the_results": {"notes": ["Part of Y 4d lies far down, among the s bands, which pull its lower mark down to −10.3 eV, and can pull its centre too, which comes out at −3.95 eV, so neither is given as a value.", "Within 1.5 eV of the Fermi level the density of states, per eV and atom and averaged over about 0.1 eV, is highest (0.71) at the upper end of that range. Within 1.5 eV of the Fermi level it is lowest (0.032) at the lower end of that range."]}, "run_times": {"this_property": ["Our DFT code, r²SCAN single point with density of states (8 atoms, 324 k-points, 1,700-point k-mesh for the density of states): 29 s on 16 vCPUs (AMD EPYC)."]}}